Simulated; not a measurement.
{"formula": "Hf2Mn", "space_group": "P-3m1", "property": "magnetic ordering temperature, exchange couplings and magnons", "method": {"name": "r²SCAN linear response, with a classical Monte Carlo", "program": "The DFT code and UppASD 6.0.2"}, "notes": ["The spins are turned slightly, with all the electrons free to relax, and the energy is mapped on E = −Σ J e·e over pairs of unit vectors, so a positive J favours parallel spins.", "The Curie–Weiss temperature is much rougher than an ordering temperature, and can have the wrong sign where couplings compete.", "A coupling's neighbours are the number of such pairs that an atom of its first site has, on average.", "The values leave out spin–orbit coupling.", "The remaining notes are on the crystal's structure and ground state.", "r²SCAN can give a metal moments that are too large, or that the real one lacks, and can choose the wrong order.", "r²SCAN's large moments on Mn made several metals' volumes over 5% too large in our tests."], "caution": "Some of these results are doubtful; see the notes after them.", "structure": {"cell": {"a": 4.702, "c": 3.043}, "sites": [["Hf", "2d", "1/3", "2/3", 0.2701], ["Mn", "1a", 0, 0, 0]], "relaxed_in": "r²SCAN", "starting_structure": "a guess, made by putting other elements into a known structure and scaling its cell"}, "values": {"neel_temperature_K": 638, "mean_field_temperature_K": 726, "curie_weiss_temperature_K": 111, "model_keeps_the_order": true, "magnon_bandwidth_meV": 229, "fastest_magnon_speed_km_per_s": 63, "mean_spins_with_what_they_induce_μB": {"Mn": 2.04}, "chief_couplings": [{"pair": "Mn–Mn", "distance_Å": 3.04, "neighbours": 2, "spins": "opposed", "J_meV": -17.6}, {"pair": "Mn–Mn", "distance_Å": 4.7, "neighbours": 6, "spins": "parallel", "J_meV": 10.5}, {"pair": "Mn–Mn", "distance_Å": 5.6, "neighbours": 12, "spins": "opposed", "J_meV": -5.2}, {"pair": "Mn–Mn", "distance_Å": 6.09, "neighbours": 2, "spins": "parallel", "J_meV": -4.6}, {"pair": "Mn–Mn", "distance_Å": 7.69, "neighbours": 12, "spins": "parallel", "J_meV": 1.5}, {"pair": "Mn–Mn", "distance_Å": 8.69, "neighbours": 6, "spins": "opposed", "J_meV": 2.9}, {"pair": "Mn–Mn", "distance_Å": 8.69, "neighbours": 6, "spins": "opposed", "J_meV": 0.2}, {"pair": "Mn–Mn", "distance_Å": 9.4, "neighbours": 6, "spins": "parallel", "J_meV": 3.3}]}, "ground_state": {"method": "r²SCAN", "program": "dft", "energy_above_hull_meV_per_atom": 182, "magnetic_order": "antiferromagnetic"}, "notes_on_the_results": {"notes": ["In this calculation it is a metal. The moment on Hf (0.24 μB) counts as induced, and not as a spin. Induced moments are by Hirshfeld's partitioning.", "All of one atom's couplings add up to: Mn +188 meV. In such a sum each counts as positive where it favours this order. The model fades them out between 12 and 24 Å, and each sum is of the faded ones, though the chief couplings are given whole. In the model, parallel spins lie 80 meV per spin above this order, with the structure held.", "In the model this order is stable against every small turn, so no spiral, canting or other order lies lower.", "The magnons are from linear spin-wave theory without anisotropy. The higher magnons would be broadened by the electrons' spin flips.", "The response is on a k-mesh of 864 points, with a smearing of 0.1 eV.", "A metal's distant couplings converge slowly. In our test on 142 metals of up to 16 atoms, by the force theorem, a k-mesh 1.5 times as fine, with the couplings faded out by 36 Å, changed the mean-field temperature by a median 1%. It changed those stiffnesses and magnon speeds that we would give as values by a median 3%, and one in ten by over 14%, and it reversed the order's stability against small turns in 9 of the metals.", "The remaining notes are on the crystal's structure and ground state.", "Another structure of this formula, one from the Materials Project in space group Fd-3m, lies 145 meV per atom below the crystal."]}, "run_times": {"this_property": ["r²SCAN single point (6 atoms, 144 k-points, spin-polarised, light settings): 9 s on 4 vCPUs (AMD EPYC).", "r²SCAN single point with exchange couplings (6 atoms, 864 k-points, spin-polarised): 5.2 min on 8 vCPUs (Intel Xeon).", "UppASD, classical Heisenberg Monte Carlo temperature scan with the model's ground state and spin waves (2 spins and 980 couplings per cell, supercells of some thousands of spins): 8.6 min on 2 vCPUs (AMD EPYC).", "Together these used 60 vCPU-minutes."]}}